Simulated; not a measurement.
{"formula": "ZnAlAsS", "space_group": "R3m", "property": "point defect", "of": {"defect": "S vacancy"}, "method": {"name": "HSE06 supercell at one k-point, with the atoms held where r²SCAN left them after a search in PBEsol, and corrected for its size", "program": "VASP 6.6.1, with our DFT code for the band gap and the permittivities, and pydefect 0.10.1 for the correction", "known_error": "Seven anion vacancies' levels were 0.5 eV from measured ones on average."}, "notes": ["Charges from +2 to −4 were calculated, in a supercell of 48 atoms whose images lie 10.4 Å apart. There, at one mean-value k-point, away from Γ, VASP relaxed 19 defect structures with PBEsol, and then, with r²SCAN, the best at each charge that the defect held. A relaxation stops, often at its first step in the second functional, once it is predicted to gain under 4 meV more in the first or 8 meV in the second, and that gain is counted. One that runs out of steps may have up to 50 meV left. The size correction (after Kumagai and Oba) uses a static permittivity of 9.5 to 9.9 by axis.", "Only the nearest neighbours are listed, so longer bonds may be left out.", "The remaining notes are on the crystal's structure and ground state.", "The gap in r²SCAN is typically 20 to 30% too narrow, by our tests."], "structure": {"cell": {"a": 3.932, "c": 19.068}, "sites": [["Zn", "3a", 0, 0, 0], ["Al", "3a", 0, 0, 0.4972], ["As", "3a", 0, 0, 0.8733], ["S", "3a", 0, 0, 0.3762]], "relaxed_in": "r²SCAN", "starting_structure": "a calculated one from the Alexandria database"}, "values": {"host_band_gap_eV": 2.27, "stable_charges": [2, 0, -2], "further_charges_may_be_stable": true, "transition_levels": [{"charges": "+2/0", "above_valence_band_eV": 0.8, "below_conduction_band_eV": 1.47}, {"charges": "0/-2", "above_valence_band_eV": 1.93, "below_conduction_band_eV": 0.34}]}, "ground_state": {"method": "r²SCAN", "program": "our DFT code", "energy_above_hull_meV_per_atom": 3, "magnetic_order": "none"}, "notes_on_the_results": {"notes": ["VASP then ran HSE06 on five of the defect's structures and on the perfect cell, with the atoms held. Those are the states that were stable in r²SCAN or might become so, and the hybrid hasn't tested any other charge. The valence-band top is the perfect cell's highest level, moved by r²SCAN's step from its k-point to the true top, and the gap of 2.3 eV is HSE06's by our DFT code.", "As the Fermi level rises through the gap, the defect's charge goes from +2 to 0, then −2. (+2/0) lies 0.80 eV above the valence-band top and 1.47 eV below the conduction-band bottom. It takes more than one electron at once (negative U), and there the charge +1 lies 0.21 eV higher. (0/−2) lies 1.93 eV above the valence-band top and 0.34 eV below the conduction-band bottom. It takes more than one electron at once, but there the charge −1 lies 0.06 eV higher, so near that a negative U isn't shown.", "Counting from the valence-band top, the study from r²SCAN's energies, in the same gap, has (+2/0) at 0.77 eV; (0/−2) at 1.83 eV.", "At a charge of +2, its nearest Al (at first 2.31 Å away) moves about 0.5 Å outwards, and its 3 nearest Zn (at first 2.41 Å away) move about 0.6 Å outwards. At a charge of 0, its nearest Al (at first 2.31 Å away) moves about 0.4 Å inwards, and its 3 nearest Zn (at first 2.41 Å away) move by up to 0.5 Å outwards and 0.6 Å inwards. At a charge of −2, one Zn atom nearby moves 1.0 Å, and then has 1 Zn at 2.45 Å, 1 S at 2.46 Å and 1 As at 2.52 Å, while 2 other Zn atoms move 0.5 to 0.6 Å."]}, "run_times": {"this_property": ["Our DFT code, r²SCAN single point (4 atoms, 108 k-points): 5 s on 4 vCPUs (AMD EPYC).", "Our DFT code, HSE06 single point (4 atoms, 108 k-points): 8 s on 16 vCPUs (AMD EPYC).", "Our DFT code, r²SCAN single point with band energies (4 atoms, 256 k-points, bands at 4 k-points): 6 s on 4 vCPUs (AMD EPYC).", "Our DFT code, r²SCAN DFPT Γ-point phonons, permittivity and Born charges with their ground state (4 atoms, 196 k-points, further k-points of its own for the field's response): 27 s on 4 vCPUs (AMD EPYC).", "pydefect, finite-size charge corrections, 26 runs: 2 to 3 s each on 4 vCPUs, summing to 68 s.", "Its runs, timed or not, include those on the perfect crystal, and the semilocal search for the defect's structures."]}}